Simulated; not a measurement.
{"formula": "FeI2", "space_group": "P-3m1", "property": "relaxed structure and ground state", "method": {"name": "r²SCAN", "program": "dft", "spin_orbit_shift_from": {"band gap": "r²SCAN+SOC", "formation energy": "r²SCAN+SOC"}, "in_general": "The crystal is relaxed with density functional theory in a plane-wave PAW code, using r²SCAN, a meta-GGA functional, with spin. DFT starts from a learned potential's guess (PET-MAD or PET-OMat) where that lies near the starting structure, and from the starting structure too where the guess goes far. A few collinear magnetic orders are tried wherever a moment survives, and the relaxation keeps the starting symmetry unless such an order lowers it. All this is at 0 K, for perfectly ordered crystals, without zero-point energy, spin–orbit coupling, a Hubbard U or long-range dispersion forces."}, "structure": {"cell": {"a": 4.069, "c": 7.056}, "sites": [["Fe", "1a", 0, 0, 0], ["I", "2d", "1/3", "2/3", 0.2277]], "relaxed_in": "r²SCAN", "starting_structure": "a calculated one from the Materials Project", "before_relaxation": {"space_group": "P-3m1", "cell": {"a": 4.038, "c": 7.041}, "sites": [["Fe", "1a", 0, 0, 0], ["I", "2d", "1/3", "2/3", 0.2272]]}}, "values": {"volume_Å3_per_atom": 33.73, "density_g_per_cm3": 5.08, "formation_energy_eV_per_atom": -0.325, "cohesive_energy_eV_per_atom": 2.72, "band_gap_eV": 0.75, "least_direct_gap_eV": 0.81, "formation_energy_with_spin_orbit_eV_per_atom": -0.26, "band_gap_with_spin_orbit_eV": 0.0, "magnetic_order": "antiferromagnetic", "net_spin_moment_μB_per_formula_unit": 0.0, "largest_atomic_spin_moment_μB": 3.54}, "measured": ["Measured at an unlisted temperature: a = 4.040 Å and c = 6.750 Å (Wyckoff, Crystal Structures, volume 1, 1963; COD 9009103). The relaxed volume is 6.0% larger. Only the cell is compared, since that entry's coordinates are uncertain."], "notes_on_the_results": {"notes": ["Relaxed FeI₂: space group P-3m1, 3 atoms in the primitive cell, 33.73 Å³ per atom, 5.08 g/cm³", "Neighbours: Fe has 6 I at 2.85 Å [FeI₆ octahedron]. I has 3 Fe at 2.85 Å.", "The strongest bonds, judged by their lengths, form layers, and the shortest contact between those is I–I at 4.50 Å.", "Formation energy: −0.325 eV per atom, from ferromagnetic bcc Fe (space group Im-3m) and solid I₂ (space group Cmce).", "Magnetism: antiferromagnetic, with no net moment. Spins are parallel out to 4.07 Å, and opposed in 1/4 of the Fe–Fe pairs at 7.05 Å and in 2/3 at 8.14 Å. The spins form alternating (001) layers, 7.1 Å apart. The moments within atomic spheres, whose radii are about 0.4 of each atom's shortest bond and so grow with it, are Fe ±3.54, I ±0.12 μB.", "This is the lowest state found from 16 collinear starts. On one structure close to the final one, rougher runs with fewer k-points give the states these energies in meV per Fe, by the share of Fe–Fe pairs that are opposed: this order (none at 4.03 Å and all at 7.06 Å), −2.6; parallel, 0; half at 4.03 Å and all at 7.06 Å, +2.7; all at 4.03 Å and none at 7.06 Å, +30. With each relaxed and with the full k-points, this state lies 2.6 meV per Fe below parallel spins. The list leaves out further states, from +30 up.", "The starting symmetry leaves electrons in a partly filled degenerate level, so strains that split it were tried too, and led to this state.", "Parallel spins gain 137 meV per Fe on leaving the crystal's symmetry, under which the electrons share a degenerate level's orbitals equally. That comes from filling some of those orbitals rather than others, together with the distortion, and mostly from the filling if the atoms hardly move. The comparison of the orders allows for it.", "That distortion strains the crystal by up to 1.9%, which is averaged out in the structure above. Before that averaging, Fe has 6 I (2 at 2.80 and 4 at 2.87 Å).", "Band gap (r²SCAN): 0.75 eV, indirect. The least direct gap is 0.81 eV. That is in the zone of the magnetic cell, which is twice as large as the crystal's primitive cell and folds its bands.", "Band gap in r²SCAN, with spin–orbit coupling: none, as the valence and conduction bands overlap by at least 0.41 eV. Without it the gap is 0.75 eV.", "Spin moments in μB with the coupling (and without it, on the same k-mesh), given without their signs, and started from the ground state's own along c: Fe 3.55 (3.54). Orbital moments aren't counted.", "In r²SCAN the coupling raises the formation energy by 0.065 eV per atom, to −0.260."]}, "run_times": {"this_calculation": ["r²SCAN single point, 5 runs (spin-polarised): from 6 s (3 atoms, 144 k-points, light settings) to 11 s (3 atoms, 256 k-points, light settings) on 4 vCPUs, summing to 41 s.", "r²SCAN relaxation (3 atoms, 405 k-points, spin-polarised, 9 steps): 85 s on 4 vCPUs (AMD EPYC).", "r²SCAN relaxation (3 atoms, 2,890 k-points, spin-polarised, 4 steps): 42 s on 16 vCPUs (AMD EPYC).", "r²SCAN single point, 15 runs: from 5 s (3 atoms, 196 k-points, light settings) to 21 s (6 atoms, 72 k-points, spin-polarised, light settings) on 4 vCPUs, summing to 2.9 min.", "r²SCAN single point, 4 runs (spin-polarised): from 7 s (6 atoms, 288 k-points) to 29 s (12 atoms, 64 k-points, light settings) on 16 vCPUs, summing to 59 s.", "r²SCAN relaxation, 7 runs (spin-polarised): from 9 s (6 atoms, 90 k-points, 6 steps) to 41 s (12 atoms, 144 k-points, 5 steps) on 16 vCPUs, summing to 2.5 min.", "r²SCAN relaxation (3 atoms, 180 k-points, spin-polarised, 7 steps): 17 s on 4 vCPUs (AMD EPYC).", "r²SCAN single point with band energies, 3 runs (6 atoms, 288 k-points, spin-polarised): from 10 s (bands at 15 k-points) to 34 s (bands at 174 k-points) on 16 vCPUs, summing to 60 s.", "r²SCAN+SOC single point with band energies (6 atoms, 60 k-points, bands at 12 k-points): 49 s on 16 vCPUs (AMD EPYC).", "Together these used 2.0 vCPU-hours."]}}